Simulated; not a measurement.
{"formula": "Na3SmTb2S6", "space_group": "C2/m", "property": "refractive index and optical absorption", "method": {"name": "r²SCAN by independent particles, moved to HSE06's gap, without excitons, local fields, phonons or spin–orbit coupling", "program": "our DFT code", "known_error": "We have no test with 4f electrons held in the core, and in our tests on 54 other crystals with direct gaps over 1.2 eV, it missed the refractive index measured below the gap by 3% on average."}, "notes": ["The 4f electrons of Sm and Tb are held in the core, so every transition from or to them is missing, and the real crystal can absorb light below these onsets.", "The onsets share the error of HSE06's gap. In our tests on six semiconductors with 4f electrons in the core, HSE06's gap was narrower than the measured one, mostly an edge of absorption, by 0.35 eV on average and by up to 0.6.", "Coordinates of k are in the reciprocal axes of the conventional cell.", "The remaining notes are on the crystal's structure and ground state.", "Sm and Tb are calculated as trivalent, with their 4f electrons held in the core, so those moments and levels are left out. Their PAW files are pslibrary's, regenerated with an added f projector that was set by agreement with VASP.", "Sm's empty 4f level may really lie below the conduction band, and narrow the gap.", "The gap in r²SCAN is usually too narrow, unless a real 4f level lies inside it."], "structure": {"cell": {"a": 6.954, "b": 12.045, "c": 7.02, "beta": 109.28}, "sites": [["Na", "2a", 0, 0, 0], ["Na", "4g", 0, 0.3335, 0], ["Sm", "2d", 0, 0.5, 0.5], ["Tb", "4h", 0, 0.1667, 0.5], ["S", "4i", 0.2393, 0, 0.7307], ["S", "8j", 0.2455, 0.3312, 0.7302]], "relaxed_in": "r²SCAN", "starting_structure": "a calculated one from the Alexandria database"}, "values": {"refractive_index_at_long_wavelengths": 2.23, "electronic_permittivity": 4.96, "refractive_index_at_589_nm": 2.34, "refractive_index_at_589_nm_by_polarisation": {"perpendicular to the ab plane": 2.24, "along a": 2.38, "along b": 2.38}, "birefringence_at_long_wavelengths": 0.119, "birefringence_at_589_nm": 0.148, "abbe_number": 15, "onset_of_direct_absorption_at_1_per_μm_eV": 3.89, "onset_above_band_gap_eV": 0.74, "onset_of_direct_absorption_at_10_per_μm_eV": 3.95, "direct_absorption_at_589_nm_per_μm": 0, "efficiency_of_an_ideal_solar_cell_0.5_μm_thick_by_direct_absorption_percent": 0.1}, "ground_state": {"method": "r²SCAN", "program": "our DFT code", "energy_above_hull_meV_per_atom": 1, "magnetic_order_without_4f_moments": "none"}, "notes_on_the_results": {"notes": ["Every transition is moved up by 0.56 eV, which makes the least direct gap 3.50 eV, as in HSE06. The band gap in HSE06 is 3.15 eV, and without phonons nothing is absorbed between the two.", "The transition across r²SCAN's least direct gap, at a point near k = (0, 0.85, 0), is forbidden or nearly so: its Kane energy 2|p|²/m is under 0.01 eV. The first transition at that point whose mean Kane energy is 1 eV or more lies 0.49 eV higher.", "Direct absorption that is under 1 per μm, but can still matter in a thick piece, begins at the least direct gap of 3.50 eV.", "The polarisations' onsets lie close together: their spread, from where one reaches 1 per μm to where all do, is 0.01 eV.", "Up to 10 eV, the mean ε₂, smoothed by 0.1 eV, has peaks of 8.7 at 4.5 eV and 9.7 at 7.2 eV.", "Sunlight (AM1.5G) offers 1.2 mA/cm² above the band gap of 3.15 eV, of which a film 500 nm thick on a mirror, with no reflection at its front, absorbs 0.0 by direct transitions. With only the radiative loss of a perfect absorber with that gap, a film's efficiency would be 0.1%. With so indirect a gap a real film also absorbs with a phonon's help, as silicon does, and could be far more efficient."]}, "run_times": {"this_property": ["Our DFT code, HSE06 single point with band energies (12 atoms, 36 k-points, bands at 4 k-points): 3.3 min on 16 vCPUs (Intel Xeon).", "Our DFT code, r²SCAN single point with independent-particle optics (12 atoms, 63 k-points, 115 bands, k·p interpolation between the k-points): 3.0 min on 4 vCPUs (Intel Xeon).", "Our DFT code, r²SCAN single point with independent-particle optics (12 atoms, 63 k-points, 1 k-point for the optics, 39 empty bands): 48 s on 4 vCPUs (Intel Xeon).", "Together these used 68 vCPU-minutes."]}}